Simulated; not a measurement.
{"molecule": "Hf(NMe2)3(OMe)", "what": "How tris(dimethylamido)(methoxo)hafnium ionises, takes up an electron and breaks into ions, in the gas", "formula": "C7H21HfN3O", "ligands": {"NMe2": "dimethylamido", "OMe": "methoxo"}, "about": "Each species is calculated as one molecule in vacuum, in its lowest form found. Molecules are chosen to fill series, and some have never been made.", "series": ["The ions of Hf(NMe2)3X, in the gas", "The ions of Hf(NMe2)ₙ(OMe), in the gas", "The ions of Hf(NMe2)₄₋ₙ(OMe)ₙ, in the gas", "Ions by the loss of NMe2 from Hf(NMe2)3X, in the gas", "Ions by the loss of NMe2 from Hf(NMe2)ₙ(OMe), in the gas", "Ions by the loss of X from Hf(NMe2)3X, in the gas", "Ions by the loss of OMe from Hf(NMe2)ₙ(OMe), in the gas"], "method": {"program": "PySCF 2.15.1, with density fitting. Our own code converges most of its orbitals, by direct minimisation, moves the atoms, and does some of its sums in a faster order.", "structures": "Relaxed in ωB97X-D3(BJ) and def2-TZVP (def2-SVP on C and H past 12 atoms), with core potentials beyond Kr, and with diffuse s and p functions for an anion. Differences of its forces gave the harmonic vibrations. Hirshfeld's charges and spins rest on spherical, spin-restricted Hartree–Fock atoms in their ground configurations, with fractional fillings.", "search": "A neutral's shapes, conformers and spins were searched with the learned potential OrbMol-v2, and then with DFT. Each ion was relaxed in its likely spins, first in def2-SVP, from the neutral's structure, from forms that the potential proposed and, with up to 8 atoms, from stretched and bent ones. NMe2⁺ also started with a hydrogen moved on to the radical's N, O or S. An ion is given in the lowest form that any start reached, even if its bonds changed. Other isomers weren't searched for, and may lie lower.", "energies": "Differences of single points on those structures, with all electrons and scalar relativity (X2C), in x2c-TZVPPall with diffuse s, p and d functions (on H, x2c-TZVPall with a diffuse s). Each electronic state is the lowest found in ωB97X-D3(BJ), and the other methods start from it. Open shells are unrestricted, and so is a singlet where that was found to lower it. The main method is ωB97M-V, whose VV10 term is added after convergence, and B2GP-PLYP is a double hybrid. Each species has the spin that is lowest in ωB97M-V, unless all three other functionals put another lower. PBE0, and r²SCAN more so, tend to spread a hole or an extra electron too widely, which makes such ions too stable. An anion counts only if it holds its electron, in ωB97M-V and at its own structure, since the energy of one that doesn't depends on the basis.", "shared_terms": "Every method's value includes the same spin–orbit shift, from two-component X2C with Boettger's screening, in a split-valence basis, with 30% exact and 70% non-collinear Slater exchange, whose spin part is scaled where a transition metal's spin would otherwise change. In tests that scaling itself lowered a state by up to 0.14 eV (2% of an ionisation energy), and which states had it isn't recorded. The shift can also miss much of a degenerate level's lowering, which matters most in small radicals of heavy metals. Adiabatic values and thresholds are for 0 K, with the same unscaled zero-point energies. Vertical ones have none. An affinity is positive where the anion lies below the neutral.", "neutrals_whose_search_was_refined_in_PBE0-D3(BJ)_in_dft": ["Hf(NMe2)3(OMe)", "Hf(NMe2)2(OMe)", "NMe2", "Hf(NMe2)3", "OCH3"]}, "checks_against_measurements": ["On 24 measured vertical ionisation energies of transition metals' compounds (d⁰ and d¹⁰ halides and oxides, metallocenes and two carbonyls), ωB97M-V is off by a mean of 0.22 eV (2.3%), which passes the limit of 5% that was set beforehand, as do its trends. It had no case like this one, so this counts as unchecked.", "On 23 measured adiabatic ionisation energies of transition metals' compounds (small oxides, carbonyls, Cp compounds and three monofluorides), ωB97M-V is off by a mean of 0.22 eV (2.9%), which passes the limit of 5% that was set beforehand, as do its trends. It had no case like this one, so this counts as unchecked.", "On 16 measured thresholds of dissociative ionisation (of halomethanes, three hydrides and three carbonyls), ωB97M-V is off by a mean of 0.25 eV (2.1%), which passes the limit of 3% that was set beforehand, as do its trends. It had no case like this one, so this counts as unchecked.", "Vertical affinities and the other thresholds have no check of their own."], "check_of_the_search": "120 of these molecules, of up to 25 atoms, were drawn at random and calculated again from other starts, with twice the search. Of 63 main-group ones, 59 kept their ionisation energies and adiabatic affinity within 0.05 eV (about 0.5% of an ionisation energy), and in 1 a value changed by over 0.2 eV or only one search found the ion. Of 57 with a transition metal, 54 kept their ionisation energies and adiabatic affinity within 0.05 eV (about 0.5% of an ionisation energy), and in none a value changed by over 0.2 eV or only one search found the ion.", "check_in_a_second_code": "Psi4 1.11 repeated ωB97M-V's single points for 56 small molecules drawn at random, from its own first guess and with no search for the electronic state. Of 99 adiabatic ionisation energies and affinities, 88 agree within 0.02 eV (about 0.2% of an ionisation energy, or 1% of an affinity), and 9 differ by over 0.1 eV. In 8 of those Psi4's total energies are the higher, as they would be if it stopped in a higher state. The median difference is 0.3 meV. ", "ionisation": {"vertical_ionisation_energy": {"eV": {"ωB97M-V": 7.76, "PBE0-D3(BJ)": 7.33, "r²SCAN-D4": 7.01, "B2GP-PLYP-D3(BJ)": 7.72}, "agreement": "They agree on its sign, and span 0.75 eV (10% of ωB97M-V's).", "of_which_eV": {"spin–orbit": -0.01}}, "adiabatic_ionisation_energy": {"eV": {"ωB97M-V": 7.02, "PBE0-D3(BJ)": 6.8, "r²SCAN-D4": 6.64, "B2GP-PLYP-D3(BJ)": 6.97}, "agreement": "They agree on its sign, and span 0.38 eV (5% of ωB97M-V's).", "of_which_eV": {"zero-point": 0.02, "spin–orbit": 0.0}}, "the_ion's_relaxation_from_the_neutral's_structure_in_ωB97M-V_eV": -0.77, "the_orbital_that_is_emptied_in_ωB97M-V": {"percent_on": {"N 2p": 69, "H 1s": 18, "Hf 5d": 7}, "rms_radius_Å": 1.6, "without_that_electron_it_is_a": "doublet"}}, "attachment": {"notes": ["At the neutral's structure, Hf(NMe2)3(OMe)⁻ isn't bound in these calculations, so no vertical affinity is given.", "No form of Hf(NMe2)3(OMe)⁻ was found that holds its electron and lies less than 1 eV above Hf(NMe2)3(OMe), in ωB97X-D3(BJ) and without zero-point energy."]}, "breaking": {"a_threshold_is": "The least energy that an electron has to bring, for two parts at rest in their lowest forms. An ion can appear later than that, since no barrier or rate of breaking is calculated, and attachment happens only at the molecule's resonances, which aren't calculated either. A negative threshold means that the step gives out energy. To break a bond into neutrals or an ion pair, an electron usually has to excite the molecule first, which can take several eV more than the energy given. Only the breaks that are listed were calculated, and another, such as one within a ligand or the loss of H2 or HX, may need less.", "breaks": [{"parts": [{"species": "Hf(NMe2)2(OMe)", "name": "bis(dimethylamido)(methoxo)hafnium", "spins": {"Hf(NMe2)2(OMe)": "doublet", "Hf(NMe2)2(OMe)⁺": "singlet", "Hf(NMe2)2(OMe)⁻": "singlet"}, "in_ωB97M-V_eV": {"adiabatic ionisation energy": 5.45, "adiabatic electron affinity": 0.2}}, {"species": "NMe2", "name": "dimethylaminyl radical", "spins": {"NMe2": "doublet", "NMe2⁺": "singlet", "NMe2⁻": "singlet"}, "in_ωB97M-V_eV": {"adiabatic ionisation energy, to NMe2⁺ (rearranged)": 5.76, "adiabatic electron affinity": 0.47}, "notes": ["NMe2⁺ has 1 stretched or broken C–H bond (1.97 Å) and 1 new N–H contact at a bonding distance (1.02 Å).", "In the search's def2-SVP, the lowest form with the neutral's bonds is a triplet 3.2 eV higher, which may not be a minimum."]}], "thresholds": [{"bond dissociation energy at 0 K": "Hf(NMe2)3(OMe) → Hf(NMe2)2(OMe) + NMe2", "eV": {"ωB97M-V": 4.1, "PBE0-D3(BJ)": 3.9, "r²SCAN-D4": 3.81, "B2GP-PLYP-D3(BJ)": 4.15}, "agreement": "They agree on its sign, and span 0.34 eV (8% of ωB97M-V's).", "of_which_eV": {"zero-point": -0.11, "spin–orbit": 0.06}}, {"dissociative ionisation": "e⁻ + Hf(NMe2)3(OMe) → Hf(NMe2)2(OMe)⁺ + NMe2 + 2 e⁻", "eV": {"ωB97M-V": 9.55, "PBE0-D3(BJ)": 9.37, "r²SCAN-D4": 9.29, "B2GP-PLYP-D3(BJ)": 9.54}, "agreement": "They agree on its sign, and span 0.26 eV (3% of ωB97M-V's).", "of_which_eV": {"zero-point": -0.04, "spin–orbit": 0.01}, "dissociation_energy_of_Hf(NMe2)3(OMe)⁺_into_these_in_ωB97M-V_eV": 2.52}, {"dissociative ionisation": "e⁻ + Hf(NMe2)3(OMe) → Hf(NMe2)2(OMe) + NMe2⁺ (rearranged) + 2 e⁻", "eV": {"ωB97M-V": 9.85, "PBE0-D3(BJ)": 9.79, "r²SCAN-D4": 9.8, "B2GP-PLYP-D3(BJ)": 9.88}, "agreement": "They agree on its sign, and span 0.09 eV (1% of ωB97M-V's).", "of_which_eV": {"zero-point": 0.04, "spin–orbit": 0.06}, "dissociation_energy_of_Hf(NMe2)3(OMe)⁺_into_these_in_ωB97M-V_eV": 2.83}, {"dissociative attachment": "e⁻ + Hf(NMe2)3(OMe) → Hf(NMe2)2(OMe)⁻ + NMe2", "eV": {"ωB97M-V": 3.9, "PBE0-D3(BJ)": 3.77, "r²SCAN-D4": 3.73, "B2GP-PLYP-D3(BJ)": 3.91}, "agreement": "They agree on its sign, and span 0.18 eV (5% of ωB97M-V's).", "of_which_eV": {"zero-point": -0.17, "spin–orbit": 0.06}}, {"dissociative attachment": "e⁻ + Hf(NMe2)3(OMe) → Hf(NMe2)2(OMe) + NMe2⁻", "eV": {"ωB97M-V": 3.63, "PBE0-D3(BJ)": 3.5, "r²SCAN-D4": 3.41, "B2GP-PLYP-D3(BJ)": 3.69}, "agreement": "They agree on its sign, and span 0.28 eV (8% of ωB97M-V's).", "of_which_eV": {"zero-point": -0.18, "spin–orbit": 0.06}}, {"ion pair": "e⁻ + Hf(NMe2)3(OMe) → Hf(NMe2)2(OMe)⁺ + NMe2⁻ + e⁻", "eV": {"ωB97M-V": 9.08, "PBE0-D3(BJ)": 8.97, "r²SCAN-D4": 8.89, "B2GP-PLYP-D3(BJ)": 9.08}, "agreement": "They agree on its sign, and span 0.19 eV (2% of ωB97M-V's).", "of_which_eV": {"zero-point": -0.11, "spin–orbit": 0.01}}]}, {"parts": [{"species": "Hf(NMe2)3", "name": "tris(dimethylamido)hafnium", "spins": {"Hf(NMe2)3": "doublet", "Hf(NMe2)3⁺": "singlet", "Hf(NMe2)3⁻": "singlet"}, "in_ωB97M-V_eV": {"adiabatic ionisation energy": 5.23, "adiabatic electron affinity": 0.11}}, {"species": "OCH3", "name": "methoxy radical", "spins": {"OCH3": "doublet", "OCH3⁺": "singlet", "OCH3⁻": "singlet"}, "in_ωB97M-V_eV": {"adiabatic ionisation energy, to OCH3⁺ (rearranged)": 7.17, "adiabatic electron affinity": 1.46}, "notes": ["OCH3⁺ has 1 stretched or broken C–H bond (1.89 Å) and 1 new O–H contact at a bonding distance (0.98 Å).", "In the search's def2-SVP, the lowest form with the neutral's bonds is a triplet 3.5 eV higher, which may not be a minimum."]}], "thresholds": [{"bond dissociation energy at 0 K": "Hf(NMe2)3(OMe) → Hf(NMe2)3 + OCH3", "eV": {"ωB97M-V": 5.3, "PBE0-D3(BJ)": 5.05, "r²SCAN-D4": 5.04, "B2GP-PLYP-D3(BJ)": 5.36}, "agreement": "They agree on its sign, and span 0.32 eV (6% of ωB97M-V's).", "of_which_eV": {"zero-point": -0.11, "spin–orbit": 0.04}}, {"dissociative ionisation": "e⁻ + Hf(NMe2)3(OMe) → Hf(NMe2)3⁺ + OCH3 + 2 e⁻", "eV": {"ωB97M-V": 10.53, "PBE0-D3(BJ)": 10.29, "r²SCAN-D4": 10.28, "B2GP-PLYP-D3(BJ)": 10.53}, "agreement": "They agree on its sign, and span 0.25 eV (2% of ωB97M-V's).", "of_which_eV": {"zero-point": -0.04, "spin–orbit": 0.01}, "dissociation_energy_of_Hf(NMe2)3(OMe)⁺_into_these_in_ωB97M-V_eV": 3.51}, {"dissociative ionisation": "e⁻ + Hf(NMe2)3(OMe) → Hf(NMe2)3 + OCH3⁺ (rearranged) + 2 e⁻", "eV": {"ωB97M-V": 12.47, "PBE0-D3(BJ)": 12.41, "r²SCAN-D4": 12.48, "B2GP-PLYP-D3(BJ)": 12.53}, "agreement": "They agree on its sign, and span 0.12 eV (1% of ωB97M-V's).", "of_which_eV": {"zero-point": 0.0, "spin–orbit": 0.04}, "dissociation_energy_of_Hf(NMe2)3(OMe)⁺_into_these_in_ωB97M-V_eV": 5.45}, {"dissociative attachment": "e⁻ + Hf(NMe2)3(OMe) → Hf(NMe2)3⁻ + OCH3", "eV": {"ωB97M-V": 5.18, "PBE0-D3(BJ)": 4.95, "r²SCAN-D4": 4.95, "B2GP-PLYP-D3(BJ)": 5.15}, "agreement": "They agree on its sign, and span 0.23 eV (4% of ωB97M-V's).", "of_which_eV": {"zero-point": -0.21, "spin–orbit": 0.06}}, {"dissociative attachment": "e⁻ + Hf(NMe2)3(OMe) → Hf(NMe2)3 + OCH3⁻", "eV": {"ωB97M-V": 3.84, "PBE0-D3(BJ)": 3.67, "r²SCAN-D4": 3.65, "B2GP-PLYP-D3(BJ)": 3.86}, "agreement": "They agree on its sign, and span 0.21 eV (5% of ωB97M-V's).", "of_which_eV": {"zero-point": -0.14, "spin–orbit": 0.04}}, {"ion pair": "e⁻ + Hf(NMe2)3(OMe) → Hf(NMe2)3⁺ + OCH3⁻ + e⁻", "eV": {"ωB97M-V": 9.07, "PBE0-D3(BJ)": 8.91, "r²SCAN-D4": 8.89, "B2GP-PLYP-D3(BJ)": 9.03}, "agreement": "They agree on its sign, and span 0.18 eV (2% of ωB97M-V's).", "of_which_eV": {"zero-point": -0.07, "spin–orbit": 0.01}}]}], "notes": ["In ωB97M-V the lowest dissociative ionisation here is e⁻ + Hf(NMe2)3(OMe) → Hf(NMe2)2(OMe)⁺ + NMe2 + 2 e⁻, at 9.55 eV. It's the lowest in the other methods too.", "In ωB97M-V the lowest dissociative attachment here is e⁻ + Hf(NMe2)3(OMe) → Hf(NMe2)2(OMe) + NMe2⁻, at 3.63 eV. It's the lowest in the other methods too."]}, "structures": [{"species": "Hf(NMe2)3(OMe)", "spin": "singlet", "in_ωB97X-D3(BJ)": {"parts": [{"part": "Hf", "count": 1, "Hirshfeld_charge_e": 0.73}, {"part": "NMe2", "count": 3, "distances_Å": {"Hf–N": 2.042}, "Hirshfeld_charge_e": -0.16}, {"part": "OMe", "count": 1, "distances_Å": {"Hf–O": 1.95}, "Hirshfeld_charge_e": -0.24}], "angles_degrees": {"N–Hf–N": [107, 108], "N–Hf–O": [111]}, "zero_point_energy_eV": 7.791, "atoms_Å": "Hf 0.000 0.000 0.000; C -1.676 -1.831 -1.999; N -1.391 -1.337 -0.670; C -2.294 -1.855 0.339; H -2.703 -1.571 -2.326; H -0.970 -1.398 -2.725; H -1.585 -2.934 -2.056; H -2.044 -1.442 1.335; H -2.235 -2.959 0.425; H -3.351 -1.591 0.135; C 0.170 1.707 -2.426; N 0.949 0.774 -1.635; C 2.297 0.597 -2.125; H 0.622 2.718 -2.451; H -0.848 1.817 -2.007; H 0.051 1.367 -3.474; H 2.845 -0.110 -1.483; H 2.861 1.551 -2.140; H 2.310 0.194 -3.158; C 1.545 -2.463 1.305; N 1.386 -1.045 1.076; C 2.360 -0.238 1.785; H 0.775 -3.026 0.754; H 1.453 -2.722 2.379; H 2.536 -2.827 0.966; H 2.305 -0.379 2.883; H 2.192 0.838 1.588; H 3.398 -0.464 1.470; C -1.405 2.403 1.846; O -0.824 1.403 1.074; H -0.842 2.558 2.785; H -1.426 3.365 1.301; H -2.446 2.144 2.115"}}, {"species": "Hf(NMe2)3(OMe)⁺", "spin": "doublet", "⟨S²⟩_in_ωB97M-V": 0.76, "starts_relaxed": {"by the learned potential": 36, "by DFT": 3}, "in_ωB97X-D3(BJ)": {"parts": [{"part": "Hf", "count": 1, "Hirshfeld_charge_e": 0.79, "Hirshfeld_spin": -0.01}, {"part": "NMe2", "count": 1, "distances_Å": {"Hf–N": 2.239}, "Hirshfeld_charge_e": 0.4, "Hirshfeld_spin": 0.91}, {"part": "NMe2", "count": 1, "distances_Å": {"Hf–N": 2.012}, "Hirshfeld_charge_e": -0.04, "Hirshfeld_spin": 0.02}, {"part": "NMe2", "count": 1, "distances_Å": {"Hf–N": 2.001}, "Hirshfeld_charge_e": 0.0, "Hirshfeld_spin": 0.08}, {"part": "OMe", "count": 1, "distances_Å": {"Hf–O": 1.909}, "Hirshfeld_charge_e": -0.14, "Hirshfeld_spin": 0.0}], "angles_degrees": {"N–Hf–N": [99, 105, 116], "N–Hf–O": [105, 112, 118]}, "zero_point_energy_eV": 7.808, "atoms_Å": "Hf 0.000 0.000 0.000; C -2.406 -2.137 -0.161; N -1.238 -1.658 -0.856; C -0.888 -2.380 -2.053; H -2.296 -3.212 0.068; H -2.569 -1.573 0.767; H -3.293 -2.033 -0.813; H -0.065 -1.882 -2.582; H -1.764 -2.466 -2.720; H -0.586 -3.410 -1.781; C 2.084 0.978 -2.276; N 0.798 0.916 -1.605; C -0.178 1.850 -2.167; H 1.994 0.702 -3.343; H 2.804 0.295 -1.803; H 2.509 1.997 -2.230; H -1.140 1.796 -1.617; H -0.399 1.622 -3.225; H 0.169 2.897 -2.104; C 1.460 -1.290 2.519; N 1.268 -1.098 1.091; C 2.230 -1.814 0.262; H 0.705 -0.722 3.082; H 2.459 -0.944 2.836; H 1.368 -2.356 2.793; H 3.266 -1.480 0.445; H 2.020 -1.645 -0.813; H 2.181 -2.904 0.433; C -2.028 2.033 1.599; O -1.209 1.005 1.082; H -2.209 2.807 0.835; H -2.995 1.615 1.919; H -1.540 2.499 2.469"}}], "run_times": ["ωB97X-D3(BJ) relaxations of a neutral species, with its vibrations, and its single points in four functionals and with spin–orbit coupling, and its ions at that structure, its Hartree–Fock orbitals and its dipole in small fields, in PySCF, 3 runs (24 to 33 atoms): 1,495 to 3,734 s each on 16 vCPUs (AMD EPYC, Intel Xeon).", "search over the ions' shapes, conformers and spins, with the learned potential OrbMol-v2, 5 runs (5 to 33 atoms): 34 to 483 s each on 4 vCPUs (AMD EPYC, Intel Xeon).", "ωB97X-D3(BJ) relaxations of a cation, with its vibrations, and its single points in four functionals and with spin–orbit coupling, in PySCF, 3 runs (24 to 33 atoms): 1,484 to 3,535 s each on 16 vCPUs (AMD EPYC).", "ωB97X-D3(BJ) relaxations of an anion, in PySCF (33 atoms): 2,462 s on 16 vCPUs (AMD EPYC).", "ωB97X-D3(BJ) relaxations of an anion, with its vibrations, and its single points in four functionals and with spin–orbit coupling, in PySCF, 2 runs (24 to 28 atoms): 2,866 to 3,148 s each on 16 vCPUs (AMD EPYC, Intel Xeon).", "ωB97X-D3(BJ) relaxations of a neutral species, with its vibrations, and its single points in four functionals and with spin–orbit coupling, and its ions at that structure, its Hartree–Fock orbitals and its dipole in small fields, in PySCF, 2 runs (5 to 9 atoms): 64 to 333 s each on 4 vCPUs (AMD EPYC).", "ωB97X-D3(BJ) relaxations of a cation, with its vibrations, and its single points in four functionals and with spin–orbit coupling, in PySCF, 2 runs (5 to 9 atoms): 71 to 185 s each on 4 vCPUs (AMD EPYC, Intel Xeon).", "ωB97X-D3(BJ) relaxations of an anion, with its vibrations, and its single points in four functionals and with spin–orbit coupling, in PySCF, 2 runs (5 to 9 atoms): 70 to 236 s each on 4 vCPUs (AMD EPYC)."]}